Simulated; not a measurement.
{"step": "SiFI* → SiF* + I*", "face": "CoSi₂(110)", "about": "Part of a network of reactions for the thermal atomic layer deposition of CoSi2 on itself. The slab was cut from the crystal at rev-vdW-DF2's lattice (a = 5.349 Å), and is 7.6 Å thick, with its lowest 60% of atoms held and Co and Si outermost. In rev-vdW-DF2 its surface energy is 16% above that of the lowest face that was tried, (111), at chemical potentials midway between those of the film's equilibria with its two neighbouring solids. In rev-vdW-DF2's tests of this slab with Cl, CO and an adatom, a finer k-mesh than the energies' moved an energy of adsorption by up to 0.03 eV (1.8%), a wider cell (where the site was the same) by 0.02 eV (1.3%), and more held layers by 0.03 eV (1.8%), where the percentages are of those energies' mean size.", "method": "Plane-wave PAW DFT in our DFT code. rev-vdW-DF2 made the structures and vibrations, from starts that learned potentials proposed, and r²SCAN+rVV10, optB88-vdW and RPBE are single points on those structures. optB88-vdW is close kin to rev-vdW-DF2, so their agreement shows little, and RPBE has no dispersion, so it binds large fragments too weakly. A star marks what is adsorbed. Each fragment is alone in its cell on a clean face, where a film that grows is crowded and rough. Energies are electronic, with no zero-point energy unless they say so. The slab is Co30Si60, with its lowest 54 atoms held, in a cell of 1.21 nm² by 25 Å, with a dipole correction. Its k-mesh is 2×2 shifted for structures and 3×3 shifted for energies, which are extrapolated from a Gaussian smearing of 0.2 eV. Each energy had a search for lower electronic states. rev-vdW-DF2's also tested for a magnet, and the other methods have spin only where it found one. Wavenumbers are with the slab held still, so by the reduced mass the stretch of a bond to one of its atoms is too low, by up to about half where that atom is much the lighter. Reactants and products are each at their lowest found, and apart, from runs that aren't among those timed here. Atoms count as bonded within 1.22 times the sum of their covalent radii plus 0.1 Å, and hollows of different stacking aren't told apart.", "search": "The learned potential PET-MAD began 18 scans and 40 guesses with the bonds half made, and refined the lowest, which it also tried at 24 other places. Another learned potential climbed from 32 copies of the lowest tops. DFT tried 4 of the lowest paths, and a lower one may exist. Moves between sites and conformers are taken to be faster than the step. One calculator jumped between all these structures, which is the likely cause of any warning on its trajectory's energy.", "known_errors": ["Against 15 barriers of small molecules on Ru, Rh, Ir and NiAl, derived from measurements (three are those of functionals that match molecular beams, one of them RPBE), the mean absolute error was 0.41 eV (46% of the mean size) in rev-vdW-DF2, 0.50 (55%) in r²SCAN+rVV10, 0.35 (39%) in optB88-vdW and 0.16 (18%) in RPBE. On average rev-vdW-DF2 put the 7 from the gas 0.56 eV (77%) too low, the 5 splittings on the surface 0.29 eV (31%) too low and the 3 recombinations 0.28 eV (22%) too high. In rev-vdW-DF2, 29 differences between them of over 0.2 eV (0.87 on average) were 58% off, and 86% had the right sign. So rev-vdW-DF2 missed our pass mark (0.2 eV and 25%, with differences under 50% off and 85% right in sign). RPBE met it. Trends between faces are barely tested. No measured case had a halogen, a precursor or a large ligand, or was on Mo or a silicide.", "A random 162 steps were searched again on PET-MAD alone, about three times as hard and from another seed. In rev-vdW-DF2 its top was over 0.1 eV lower (about 14% of a typical barrier) in 24, and that much higher in 11. Only 10 of the lower ones were converged saddles that lead to the products, and those were at most 0.5 eV lower.", "As a test of the program alone, VASP made r²SCAN+rVV10 single points on the same structures for 1099 steps of smaller fragments without spin. Its barriers differed from our DFT code's by a mean 0.004 eV (0.6% of their mean size), and by at most 0.03."], "outcome": "The top is a saddle that was converged on DFT's forces, with a negative curvature along its mode. DFT relaxations from its two sides gave the structures before and after it. Those could stop at 0.05 eV/Å, so either may be a shelf and no true minimum.", "top_above_the_reactants_eV": {"rev-vdW-DF2": 0.24, "r²SCAN+rVV10": 0.27, "optB88-vdW": 0.29, "RPBE": 0.16, "range": "0.13 eV, 54% of their mean size (0.05 eV without RPBE)"}, "reaction_energy_eV": {"rev-vdW-DF2": -0.61, "r²SCAN+rVV10": -0.88, "optB88-vdW": -0.47, "RPBE": -0.61, "range": "0.41 eV, 64% of their mean size (0.41 eV without RPBE)", "signs": "agree"}, "rates": {"about": "By transition-state theory, at kT/h over the highest in free energy of the top and the two sides, with no tunnelling, diffusion or count of equivalent paths. Where two fragments meet, a constant is per site, and is to be multiplied by both coverages. The adsorbate's atoms vibrate harmonically on a rigid slab, with imaginary modes and those under 50 cm⁻¹ raised to that, which understates the entropy of what is loosely bound.", "°C": [200, 300, 400], "forward": {"rev-vdW-DF2_zero_point_change_to_the_top_eV": -0.02, "rev-vdW-DF2_prefactor_over_the_top_at_300_°C_per_s": "2.9e+12", "log10_rate_constant_per_s": {"rev-vdW-DF2": [10.1, 10.5, 10.8], "r²SCAN+rVV10": [9.7, 10.2, 10.6], "optB88-vdW": [9.5, 10.0, 10.4], "RPBE": [10.9, 11.2, 11.4], "range": [1.4, 1.2, 1.0], "range_without_RPBE": [0.6, 0.5, 0.4]}}, "backward": {"rev-vdW-DF2_zero_point_change_to_the_top_eV": -0.01, "rev-vdW-DF2_prefactor_over_the_top_at_300_°C_per_s": "3.5e+12", "log10_rate_constant_per_s": {"rev-vdW-DF2": [3.6, 5.2, 6.3], "r²SCAN+rVV10": [0.4, 2.5, 4.0], "optB88-vdW": [4.6, 6.0, 7.0], "RPBE": [4.5, 5.9, 6.9], "range": [4.2, 3.5, 3.0], "range_without_RPBE": [4.2, 3.5, 3.0]}}}, "in_rev-vdW-DF2": {"apart": {"SiFI*": "Si to 1 Co and 1 Si; I to 1 Co", "SiF*": "Si to 2 Co and 4 Si", "I*": "I to 1 Co and 1 Si"}, "along_the_path": {"before": {"eV_against_the_top_on_the_structures_mesh": -0.17, "parting_Si2–I3_Å": 2.7, "bonded": "Si to 1 Co and 2 Si; I to 1 Co"}, "top": {"eV_against_the_top_on_the_structures_mesh": 0.0, "parting_Si2–I3_Å": 2.79, "bonded": "Si to 1 Co and 4 Si; I to 1 Co"}, "after": {"eV_against_the_top_on_the_structures_mesh": -0.89, "parting_Si2–I3_Å": 4.18, "bonded": "Si to 2 Co and 4 Si; I to 1 Co and 1 Si"}}, "at_the_top": {"bonds_to_the_slab_Å": {"Si2–Si(s)": [2.63, 2.63, 2.73, 2.74], "Si2–Co(s)": [2.83], "I3–Co(s)": [2.67]}, "own_bonds_Å": {"F1–Si2": 1.63, "Si2–I3": 2.79}, "bader_charge_e": -0.19, "bader_charges_e": {"F1": -0.87, "Si2": 0.99, "I3": -0.32}, "work_function_eV": {"clean": 5.09, "with_it": 5.32}, "d_band_centre_of_the_bonded_atoms_when_clean_eV": -1.17, "largest_move_of_a_slab_atom_Å": 0.15, "wavenumbers_cm-1": "21i 37 76 90 122 159 189 208 782", "structure_Å": "F1 0.00 0.00 2.77; Si2 0.78 0.28 1.37; I3 3.05 1.06 2.79; Co(s) -1.58 -0.53 0.02; Si(s) 0.30 -1.92 0.00; Si(s) -0.95 1.71 0.00; Si(s) 2.68 -1.10 -0.02; Si(s) 1.42 2.54 -0.03; Co(s) 3.33 1.16 0.13"}}, "run_times": ["a search for a fragment's poses with the learned potential PET-MAD (93 atoms): 563 s on 16 vCPUs (Intel Xeon).", "a search for a step's saddles with the learned potential PET-MAD (93 atoms): 1,115 s on 16 vCPUs (Intel Xeon).", "rev-vdW-DF2 search for a saddle and its ends in our DFT code, with the learned potential PET-MAD choosing the steps, 2 runs (93 atoms): 778 to 1,954 s each on 16 vCPUs (Intel Xeon).", "rev-vdW-DF2 relaxation of a slab in our DFT code (90 atoms): 25 s on 16 vCPUs (AMD EPYC).", "rev-vdW-DF2 single point on a slab in our DFT code, with a search for lower electronic states, 3 runs (90 to 93 atoms): 59 to 470 s each on 16 vCPUs (AMD EPYC, Intel Xeon).", "r²SCAN+rVV10 single point on a slab in our DFT code, with a search for lower electronic states, 2 runs (90 to 93 atoms): 132 to 180 s each on 16 vCPUs (AMD EPYC).", "optB88-vdW single point on a slab in our DFT code, with a search for lower electronic states, 2 runs (90 to 93 atoms): 154 to 199 s each on 16 vCPUs (Intel Xeon).", "RPBE single point on a slab in our DFT code, with a search for lower electronic states, 2 runs (90 to 93 atoms): 38 to 77 s each on 16 vCPUs (AMD EPYC, Intel Xeon).", "searches for saddles and their ends with a learned potential, and not DFT (93 atoms): 13 s on one shared H100.", "rev-vdW-DF2 force constants of an adsorbate by finite differences in our DFT code (93 atoms): 240 s on 16 vCPUs (AMD EPYC)."]}